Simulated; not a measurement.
{"film": "amorphous In–Ga–Zn oxide (In:Ga:Zn = 5:1:6)", "defect": "an oxygen vacancy", "method": "Plane-wave PAW DFT in VASP 6.6.1, with the potentials In_d, Ga_d_GW, Zn, O and H, at 450 eV, in a periodic amorphous cell of about 72 metal atoms, made self-consistent at the one k-point (¼, ¼, ¼). Each run begins with a rough one in PBEsol, which in a charged cell gives a BRMIX warning, as it starts from neutral atoms. Every run is a single point at a structure that r²SCAN relaxed in our DFT code, in a cell that a learned potential had quenched. A defect's structure is a minimum from a search about one site. It needn't be the lowest there, nor its charge the stable one. The cell has one defect for about 100 O, and a uniform background cancels any charge. Its O are matched to the perfect film's by the least movement, which also names any vacant site, and a distance from the defect is from the nearest of that site and its H. r²SCAN and LAK are meta-GGAs, and HSE06 is a screened hybrid. A shift is a core electron's binding energy, as XPS sees it, less its element's mean in the perfect cell. An initial-state shift has no hole, and is that of the depth of r²SCAN's 1s level, for the metals too. A shift with the hole comes from the cost in total energy of taking an electron from one atom's O 1s, In 3d, Ga 2p or Zn 2p shell and out of the cell, while the valence electrons relax, without spin, and the atoms and the other core electrons are held. That cost less the 1s level's depth is set against its mean over eight O, or two atoms of that metal, drawn at random from the perfect cell, and the difference is added to the initial-state shift. A defect's cell is aligned with the perfect one on the levels of the half of the atoms that lie furthest from the defect. The atoms described are any hydroxyl's O, the nearest metal to any H on metal and, where electrons are trapped, the nearby metal or pair of metals whose spheres gain most s electrons in r²SCAN. Beside an H, those must also match the metals that hold the electrons in our DFT code. If that leaves no O or no metal, the most changed one is added, which is that within 4 Å whose 1s level the defect moves most, up or down. In, Ga and Zn count as bonded to O within 2.65, 2.35 and 2.5 Å, and to H within 2.45, 2.2 and 2.25, and H to O within 1.3. Sites with no such form, which can be most of them, give no value. Two sites that lead to one form count once, and a quantity is over those that have it in all its methods.", "film's_making": "The film is modelled by 7 cubic, periodic and stoichiometric cells of 162 atoms, with no surface and no hydrogen of their own. A learned potential cooled each from a melt, at 10 K/ps from 1,900 to 700 K, at no pressure. 1 more of this film's cells was dropped for beginning to crystallise. r²SCAN relaxed the cells to zero pressure, though a cube keeps a shear stress of about 1 GPa, and aged them: it put a vacancy (neutral, and +2) or a proton at each O, or a hydride beside each metal atom, relaxed, undid that and relaxed again, and kept any form that was over 0.04 eV lower with no O–O or metal–metal bond. A wider search can still find lower ones. A sputtered or ALD film isn't made so, and its structure may differ.", "known_errors": "An initial-state shift can have the wrong sign beside a defect: in our first 450 or so defects, r²SCAN's hole added 0.4 to 1.0 eV at a hydroxyl, and took 0.3 to 1.0 eV from a metal with trapped electrons, 0.2 ± 0.1 from a hydride's metal and 0.1 ± 0.2 from an O beside a vacancy. Beside a charged defect that was alone, with no free carriers, the shifts would be roughly 0.2 eV higher for each positive charge and lower for each negative one, which can be 100% of them, and that isn't added. The few drawn atoms leave the zero of the shifts with a hole unsure by about 0.04 eV, or 8% of a shift of 0.5 eV. In five defects' cells, a cutoff of 600 eV or four k-points moved r²SCAN's shifts by at most 0.01 eV, or 2% of their mean size. Between gases, such shifts were within about 5% of those of PySCF with all electrons, though each metal had only two or three gases. No larger cell was tried, and no second code has repeated a film.", "lab_check": "Against hydroxyls' measured O 1s shifts in eight crystalline hydroxides and oxyhydroxides, r²SCAN's were 14% (0.16 eV) off on average, mostly too small, which passes our bar of 25%. LAK's and HSE06's were 12% off. In amorphous InGaZnO₄, ZnGa₂O₄ and ZnAl₂O₄, seven separations of O 1s from a metal's line, less the same in that metal's own oxide, were 92% (0.23 eV) off in r²SCAN, which misses that bar, though the sources themselves scatter by 0.1 to 0.3 eV. The shifts of metal–metal bonds in GaSe and InSe had the right sign and were 33% too small, but are too few for a test. No shift at a vacancy or a hydride was checked.", "summary_of": "XPS shifts", "density_g/cm³": 6.14, "cells": 7, "the Ga 2p shift of a metal with a share of the trapped electrons at charge 0, with the hole, in eV": {"values": 7, "how_many_of_those_are_of_a_form_that": {"is shallow in r²SCAN, and may ionise in a larger cell": 1, "leaves a lasting rearrangement of the film": 1}, "mean": {"r²SCAN": -0.44, "LAK": -0.48, "HSE06": -0.47}, "standard_deviation": {"r²SCAN": 0.27, "LAK": 0.3}, "least": {"r²SCAN": -0.9, "LAK": -0.97, "HSE06": -1.03}, "most": {"r²SCAN": 0.01, "LAK": 0.02, "HSE06": 0.03}}, "the In 3d shift of a metal with a share of the trapped electrons at charge 0, with the hole, in eV": {"values": 25, "how_many_of_those_are_of_a_form_that": {"is shallow in r²SCAN, and may ionise in a larger cell": 3, "leaves a lasting rearrangement of the film": 5}, "mean": {"LAK": -0.34, "HSE06": -0.36}, "standard_deviation": {"r²SCAN": 0.25, "HSE06": 0.29}, "most": {"LAK": 0.08}, "mean_by_the_atom's_neighbours,_or_for_a_hydroxyl's_H_by_its_O's": {"3 O (14 values)": {"LAK": -0.34, "HSE06": -0.35}, "4 O (8 values)": {"r²SCAN": -0.37, "LAK": -0.4, "HSE06": -0.44}, "5 O (3 values)": {"r²SCAN": -0.16, "LAK": -0.18, "HSE06": -0.22}}}, "the In 3d shift of the most changed metal within 4 Å at charge +2, with the hole, in eV": {"values": 14, "how_many_of_those_are_of_a_form_that": {"leaves a lasting rearrangement of the film": 5, "relaxes to another structure in HSE06": 1, "lies over another that a wider search found at its site": 1}, "mean": {"HSE06": 0.39}, "standard_deviation": {"r²SCAN": 0.22, "LAK": 0.23}, "least": {"r²SCAN": 0.02, "LAK": -0.01, "HSE06": 0.07}, "most": {"r²SCAN": 0.67, "LAK": 0.66, "HSE06": 0.78}, "mean_by_the_atom's_neighbours,_or_for_a_hydroxyl's_H_by_its_O's": {"4 O (7 values)": {"r²SCAN": 0.42, "LAK": 0.4, "HSE06": 0.52}, "5 O (6 values)": {"r²SCAN": 0.24, "LAK": 0.23, "HSE06": 0.28}}}, "the O 1s shift of the most changed O within 4 Å at charge +2, with the hole, in eV": {"values": 28, "how_many_of_those_are_of_a_form_that": {"leaves a lasting rearrangement of the film": 9, "relaxes to another structure in HSE06": 1, "lies over another that a wider search found at its site": 2}, "mean": {"r²SCAN": 0.41, "LAK": 0.43, "HSE06": 0.44}, "standard_deviation": {"r²SCAN": 0.46, "LAK": 0.46, "HSE06": 0.47}, "most": {"r²SCAN": 1.28, "LAK": 1.35, "HSE06": 1.37}, "mean_by_the_atom's_neighbours,_or_for_a_hydroxyl's_H_by_its_O's": {"In2Zn (3 values)": {"r²SCAN": 0.13, "LAK": 0.16, "HSE06": 0.16}, "In4 (3 values)": {"r²SCAN": 0.37, "LAK": 0.4, "HSE06": 0.44}, "InGaZn2 (5 values)": {"r²SCAN": 0.66, "LAK": 0.68, "HSE06": 0.69}, "InZn3 (5 values)": {"r²SCAN": 0.62, "LAK": 0.61, "HSE06": 0.64}}}, "the O 1s shift of the most changed O within 4 Å at charge 0, with the hole, in eV": {"values": 26, "how_many_of_those_are_of_a_form_that": {"is shallow in r²SCAN, and may ionise in a larger cell": 4, "leaves a lasting rearrangement of the film": 4}, "mean": {"r²SCAN": 0.14, "LAK": 0.12, "HSE06": 0.12}, "standard_deviation": {"r²SCAN": 0.45, "LAK": 0.45, "HSE06": 0.47}, "least": {"r²SCAN": -1.26, "LAK": -1.3, "HSE06": -1.34}, "mean_by_the_atom's_neighbours,_or_for_a_hydroxyl's_H_by_its_O's": {"GaZn3 (3 values)": {"r²SCAN": 0.45, "LAK": 0.43, "HSE06": 0.44}, "In2GaZn (3 values)": {"r²SCAN": 0.37, "LAK": 0.34, "HSE06": 0.38}, "InZn3 (5 values)": {"r²SCAN": 0.1, "LAK": 0.06, "HSE06": 0.05}}}, "the Zn 2p shift of a metal with a share of the trapped electrons at charge 0, with the hole, in eV": {"values": 9, "how_many_of_those_are_of_a_form_that": {"is shallow in r²SCAN, and may ionise in a larger cell": 1, "leaves a lasting rearrangement of the film": 1}, "mean": {"r²SCAN": 0.08, "LAK": 0.04, "HSE06": 0.04}, "standard_deviation": {"r²SCAN": 0.27, "LAK": 0.3, "HSE06": 0.29}}, "the Zn 2p shift of the most changed metal within 4 Å at charge +2, with the hole, in eV": {"values": 14, "how_many_of_those_are_of_a_form_that": {"leaves a lasting rearrangement of the film": 4, "lies over another that a wider search found at its site": 1}, "mean": {"HSE06": 0.57}, "standard_deviation": {"r²SCAN": 0.36, "LAK": 0.37, "HSE06": 0.39}, "most": {"r²SCAN": 0.96, "LAK": 0.98, "HSE06": 1.04}, "mean_by_the_atom's_neighbours,_or_for_a_hydroxyl's_H_by_its_O's": {"3 O (5 values)": {"r²SCAN": 0.86, "LAK": 0.86, "HSE06": 0.93}, "4 O (8 values)": {"LAK": 0.34, "HSE06": 0.36}}}, "the change from the perfect film in the mean initial-state shift of the O within 4 Å of the defect at charge +2, in eV": {"values": 28, "how_many_of_those_are_of_a_form_that": {"leaves a lasting rearrangement of the film": 9, "relaxes to another structure in HSE06": 1, "lies over another that a wider search found at its site": 2}, "mean": {"r²SCAN": 0.17}, "standard_deviation": {"r²SCAN": 0.15}, "most": {"r²SCAN": 0.4}}, "the change from the perfect film in the mean initial-state shift of the O within 4 Å of the defect at charge 0, in eV": {"values": 26, "how_many_of_those_are_of_a_form_that": {"is shallow in r²SCAN, and may ionise in a larger cell": 4, "leaves a lasting rearrangement of the film": 4}, "mean": {"r²SCAN": 0.01}, "standard_deviation": {"r²SCAN": 0.12}, "least": {"r²SCAN": -0.35}, "most": {"r²SCAN": 0.3}}, "the change from the perfect film in the number of the cell's O with an initial-state shift of over +0.8 eV at charge +2": {"values": 28, "how_many_of_those_are_of_a_form_that": {"leaves a lasting rearrangement of the film": 9, "relaxes to another structure in HSE06": 1, "lies over another that a wider search found at its site": 2}, "mean": {"r²SCAN": 0.5}, "standard_deviation": {"r²SCAN": 1.0}, "least": {"r²SCAN": -2.0}, "most": {"r²SCAN": 3.0}}, "the change from the perfect film in the number of the cell's O with an initial-state shift of over +0.8 eV at charge 0": {"values": 26, "how_many_of_those_are_of_a_form_that": {"is shallow in r²SCAN, and may ionise in a larger cell": 4, "leaves a lasting rearrangement of the film": 4}, "mean": {"r²SCAN": 0.08}, "standard_deviation": {"r²SCAN": 0.48}, "least": {"r²SCAN": -1.0}, "most": {"r²SCAN": 1.0}}}